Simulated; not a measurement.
{"formula": "Sr5P3F", "space_group": "P6_3/mcm", "property": "shifts of the vibrations at Γ with pressure", "method": {"name": "harmonic modes at Γ, from force constants by displacements in r²SCAN+rVV10, in cells with 2% less and more volume, with the shape and atoms relaxed", "program": "The DFT code, with our own scripts for the modes and their slopes", "known_error": "In our tests on 14 insulators without moments, half of 62 measured slopes, all under 10 cm⁻¹ per GPa, were met within 0.4, and nine in ten within 1.1."}, "notes": ["A Grüneisen parameter is −d ln ν/d ln V, and a slope is that times the frequency over the bulk modulus, both at zero pressure and 0 K.", "A line whose frequency is imaginary or zero is given no shift.", "Under 50 cm⁻¹ neither a Grüneisen parameter nor a slope counts as a value, since a small error in the forces can change them much.", "In our tests, two codes' Grüneisen parameters differed by up to 0.15 for lines above 170 cm⁻¹, and mostly by up to 0.4 for those from 90 to 150, and none under 90 was compared. For a line near 90 cm⁻¹ that pressure softens fast, they were −5.9 and −4.4.", "Polar modes are taken at their transverse frequencies.", "A negative frequency is an imaginary one.", "The remaining notes are on the crystal's structure and ground state.", "The gap in r²SCAN+rVV10 is typically 20 to 30% too narrow, by our tests."], "caution": "Some of these results are doubtful; see the notes after them.", "structure": {"cell": {"a": 8.726, "c": 6.895}, "sites": [["Sr", "4d", "1/3", "2/3", 0], ["Sr", "6g", 0.2471, 0, 0.25], ["P", "6g", 0.6078, 0, 0.25], ["F", "2b", 0, 0, 0]], "relaxed_in": "r²SCAN+rVV10", "starting_structure": "a guess, made by putting other elements into another crystal's structure, and relaxing or resizing it with learned potentials"}, "values": {"highest_mode_slope_cm-1_per_GPa": 6.6, "highest_mode_gruneisen_parameter": 1.19, "least_gruneisen_parameter_of_modes_from_50_cm-1": 0.5, "modes": [{"frequency_cm-1": -20, "symmetry": "E1g", "allowed_in": "Raman", "gruneisen_parameter": null, "slope_cm-1_per_GPa": null, "kinetic_energy_and_motion": "Sr 97%"}, {"frequency_cm-1": 34, "symmetry": "A2u", "allowed_in": "infrared", "gruneisen_parameter": null, "slope_cm-1_per_GPa": null, "kinetic_energy_and_motion": "Sr 74%, P 26%"}, {"frequency_cm-1": 60, "symmetry": "E2u", "allowed_in": "neither Raman nor infrared", "gruneisen_parameter": 6.1, "slope_cm-1_per_GPa": 7.7, "kinetic_energy_and_motion": "Sr 94%"}, {"frequency_cm-1": 75, "symmetry": "E2g", "allowed_in": "Raman", "gruneisen_parameter": 2.3, "slope_cm-1_per_GPa": 3.6, "kinetic_energy_and_motion": "Sr 99%"}, {"frequency_cm-1": 89, "symmetry": "B1u", "allowed_in": "neither Raman nor infrared", "gruneisen_parameter": 6.1, "slope_cm-1_per_GPa": 11.3, "kinetic_energy_and_motion": "Sr 74%, F 21%; stretches Sr–F"}, {"frequency_cm-1": 95, "symmetry": "B1g", "allowed_in": "neither Raman nor infrared", "gruneisen_parameter": 1.4, "slope_cm-1_per_GPa": 2.8, "kinetic_energy_and_motion": "Sr 100%"}, {"frequency_cm-1": 97, "symmetry": "A2u", "allowed_in": "infrared", "gruneisen_parameter": 8.0, "slope_cm-1_per_GPa": 16.2, "kinetic_energy_and_motion": "F 94%; stretches Sr–F"}, {"frequency_cm-1": 100, "symmetry": "E1g", "allowed_in": "Raman", "gruneisen_parameter": 0.8, "slope_cm-1_per_GPa": 1.6, "kinetic_energy_and_motion": "Sr 98%"}, {"frequency_cm-1": 106, "symmetry": "E2g", "allowed_in": "Raman", "gruneisen_parameter": 1.1, "slope_cm-1_per_GPa": 2.5, "kinetic_energy_and_motion": "Sr 92%"}, {"frequency_cm-1": 106, "symmetry": "E2u", "allowed_in": "neither Raman nor infrared", "gruneisen_parameter": 1.8, "slope_cm-1_per_GPa": 4.0, "kinetic_energy_and_motion": "Sr 97%"}, {"frequency_cm-1": 112, "symmetry": "E1u", "allowed_in": "infrared", "gruneisen_parameter": 2.3, "slope_cm-1_per_GPa": 5.4, "kinetic_energy_and_motion": "Sr 93%"}, {"frequency_cm-1": 114, "symmetry": "B2g", "allowed_in": "neither Raman nor infrared", "gruneisen_parameter": 2.3, "slope_cm-1_per_GPa": 5.5, "kinetic_energy_and_motion": "Sr 95%"}, {"frequency_cm-1": 117, "symmetry": "A2g", "allowed_in": "neither Raman nor infrared", "gruneisen_parameter": 1.2, "slope_cm-1_per_GPa": 3.0, "kinetic_energy_and_motion": "Sr 90%"}, {"frequency_cm-1": 128, "symmetry": "E2u", "allowed_in": "neither Raman nor infrared", "gruneisen_parameter": 2.4, "slope_cm-1_per_GPa": 6.4, "kinetic_energy_and_motion": "P 79%, F 19%"}, {"frequency_cm-1": 135, "symmetry": "E1u", "allowed_in": "infrared", "gruneisen_parameter": 1.6, "slope_cm-1_per_GPa": 4.6, "kinetic_energy_and_motion": "Sr 70%, F 24%"}, {"frequency_cm-1": 144, "symmetry": "A2u", "allowed_in": "infrared", "gruneisen_parameter": 2.1, "slope_cm-1_per_GPa": 6.2, "kinetic_energy_and_motion": "P 57%, Sr 41%"}, {"frequency_cm-1": 145, "symmetry": "B2u", "allowed_in": "neither Raman nor infrared", "gruneisen_parameter": 1.1, "slope_cm-1_per_GPa": 3.3, "kinetic_energy_and_motion": "Sr 98%"}, {"frequency_cm-1": 158, "symmetry": "A1g", "allowed_in": "Raman", "gruneisen_parameter": 0.9, "slope_cm-1_per_GPa": 2.9, "kinetic_energy_and_motion": "Sr 100%"}, {"frequency_cm-1": 166, "symmetry": "A2g", "allowed_in": "neither Raman nor infrared", "gruneisen_parameter": 0.5, "slope_cm-1_per_GPa": 1.7, "kinetic_energy_and_motion": "Sr 89%"}, {"frequency_cm-1": 169, "symmetry": "E2g", "allowed_in": "Raman", "gruneisen_parameter": 0.9, "slope_cm-1_per_GPa": 3.2, "kinetic_energy_and_motion": "Sr 91%"}, {"frequency_cm-1": 180, "symmetry": "B1u", "allowed_in": "neither Raman nor infrared", "gruneisen_parameter": 0.81, "slope_cm-1_per_GPa": 3.0, "kinetic_energy_and_motion": "Sr 91%"}, {"frequency_cm-1": 182, "symmetry": "E1u", "allowed_in": "infrared", "gruneisen_parameter": 1.48, "slope_cm-1_per_GPa": 5.6, "kinetic_energy_and_motion": "F 53%, Sr 35%; stretches Sr–F"}, {"frequency_cm-1": 184, "symmetry": "E2u", "allowed_in": "neither Raman nor infrared", "gruneisen_parameter": 1.37, "slope_cm-1_per_GPa": 5.3, "kinetic_energy_and_motion": "F 78%, P 15%; stretches Sr–F"}, {"frequency_cm-1": 184, "symmetry": "B1u", "allowed_in": "neither Raman nor infrared", "gruneisen_parameter": 1.52, "slope_cm-1_per_GPa": 5.8, "kinetic_energy_and_motion": "F 70%, Sr 29%; stretches Sr–F"}, {"frequency_cm-1": 187, "symmetry": "E1g", "allowed_in": "Raman", "gruneisen_parameter": 1.42, "slope_cm-1_per_GPa": 5.5, "kinetic_energy_and_motion": "P 95%"}, {"frequency_cm-1": 210, "symmetry": "B2g", "allowed_in": "neither Raman nor infrared", "gruneisen_parameter": 0.87, "slope_cm-1_per_GPa": 3.8, "kinetic_energy_and_motion": "P 95%"}, {"frequency_cm-1": 221, "symmetry": "E1u", "allowed_in": "infrared", "gruneisen_parameter": 1.59, "slope_cm-1_per_GPa": 7.3, "kinetic_energy_and_motion": "P 78%, Sr 22%"}, {"frequency_cm-1": 226, "symmetry": "A2g", "allowed_in": "neither Raman nor infrared", "gruneisen_parameter": 1.62, "slope_cm-1_per_GPa": 7.6, "kinetic_energy_and_motion": "P 78%, Sr 22%"}, {"frequency_cm-1": 226, "symmetry": "E2g", "allowed_in": "Raman", "gruneisen_parameter": 1.56, "slope_cm-1_per_GPa": 7.3, "kinetic_energy_and_motion": "P 94%"}, {"frequency_cm-1": 234, "symmetry": "B1u", "allowed_in": "neither Raman nor infrared", "gruneisen_parameter": 1.32, "slope_cm-1_per_GPa": 6.4, "kinetic_energy_and_motion": "P 87%"}, {"frequency_cm-1": 251, "symmetry": "A1g", "allowed_in": "Raman", "gruneisen_parameter": 1.09, "slope_cm-1_per_GPa": 5.7, "kinetic_energy_and_motion": "P 100%"}, {"frequency_cm-1": 259, "symmetry": "E2g", "allowed_in": "Raman", "gruneisen_parameter": 1.04, "slope_cm-1_per_GPa": 5.6, "kinetic_energy_and_motion": "P 89%"}, {"frequency_cm-1": 266, "symmetry": "E1u", "allowed_in": "infrared", "gruneisen_parameter": 0.98, "slope_cm-1_per_GPa": 5.4, "kinetic_energy_and_motion": "P 85%"}, {"frequency_cm-1": 267, "symmetry": "B2u", "allowed_in": "neither Raman nor infrared", "gruneisen_parameter": 1.19, "slope_cm-1_per_GPa": 6.6, "kinetic_energy_and_motion": "P 98%"}], "bulk_modulus_GPa": 48, "percent_change_of_axes_for_1_percent_of_volume": {"a": 0.21, "c": 0.57}}, "ground_state": {"method": "r²SCAN+rVV10", "program": "dft", "energy_above_hull_meV_per_atom": 0, "magnetic_order": "none"}, "notes_on_the_results": {"notes": ["The lowest frequency is too near zero to tell whether the crystal would distort, since for such a vibration a real one under 20 cm⁻¹ can't be told from an imaginary one.", "Its harmonic spectrum, by frozen waves, has a mode of 20i cm⁻¹ at Γ, so the crystal may distort at 0 K, and all of this is for the undistorted structure."]}, "run_times": {"this_property": ["r²SCAN+rVV10 relaxation in a fixed cell, 5 runs (18 atoms, 150 k-points): from 8 s (1 step) to 14 s (3 steps) on 16 vCPUs (AMD EPYC), summing to 60 s.", "r²SCAN+rVV10 finite-difference Γ-point phonons with their ground state, 4 runs (18 atoms): from 1.9 min (80 k-points) to 8.8 min (252 k-points) on 16 vCPUs (Intel Xeon), summing to 23 min.", "Together these used 6.3 vCPU-hours."]}}